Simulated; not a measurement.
{"formula": "CaAl12O19", "space_group": "P6_3/mmc", "property": "surface energy and band edges", "of": {"face": "(1 0 -1 0)", "termination": "Ca (out of CaAl6O2), with O at 0.14 Å, half a plane of O at 0.79 Å, Al6O2 (out of CaAl6O2) at 1.60 Å and 2 O at 1.72 Å beneath it as cut"}, "method": {"name": "r²SCAN on a slab, with HSE06 for the band edges that are marked so", "program": "dft", "known_error": "In our tests on ten faces, ionisation energies were on average 0.4 eV off in HSE06 and 0.8 in r²SCAN, and up to 1.1 and 1.7 too low (MgO), and seven faces' affinities 0.3 and 0.4 eV off on average, and up to 0.9 and 1.2; the surface energy is untested."}, "notes": ["The band edges are the crystal's own, and leave out the face's states in the gap.", "The cut isn't flat, but goes round some atoms.", "The cut breaks 14.8 Al–O (1.75 to 1.99 Å) and 6.6 Ca–O (2.70 to 2.78 Å) bonds per nm², for the two new faces together.", "The slab is bare and stoichiometric. A learned potential (PET-OMat) chose its cut and starting positions, from which r²SCAN relaxed it, with its middle held. A reconstruction may have been missed.", "The remaining notes are on the crystal's structure and ground state.", "The gap in r²SCAN is typically 20 to 30% too narrow, by our tests."], "caution": "Some of these results are doubtful; see the notes after them.", "values": {"surface_energy_J_per_m2": 2.07, "ionisation_energy_eV": 6.69, "electron_affinity_eV": 1.27, "ionisation_energy_hse06_eV": 7.42, "electron_affinity_hse06_eV": 1.03, "gap_at_face_eV": 3.69, "filled_surface_states_above_valence_top_eV": 0.72, "empty_surface_states_below_conduction_bottom_eV": 1.01, "tensile_surface_stress_averaged_over_directions_N_per_m": 2.7, "outer_atoms_move_out_from_slab_middle_A": {"Ca": -0.22}}, "structure": {"cell": {"a": 5.562, "c": 21.819}, "sites": [["Ca", "2c", "1/3", "2/3", 0.25], ["Al", "2a", 0, 0, 0], ["Al", "2b", 0, 0, 0.25], ["Al", "4f", "1/3", "2/3", 0.5283], ["Al", "4f", "1/3", "2/3", 0.6912], ["Al", "12k", 0.1683, 0.3366, 0.1095], ["O", "4e", 0, 0, 0.1501], ["O", "4f", "1/3", "2/3", 0.0546], ["O", "6h", 0.8184, 0.6368, 0.25], ["O", "12k", 0.155, 0.31, 0.5523], ["O", "12k", 0.4966, 0.9932, 0.1494]], "relaxed_in": "r²SCAN", "starting_structure": "a calculated one from the Materials Project", "slab": {"atoms": 320, "thickness_A": 24.1, "surface_cell": {"a": 5.56, "b": 21.82, "gamma": 90.0}}}, "ground_state": {"method": "r²SCAN", "program": "dft", "energy_above_hull_meV_per_atom": 3, "magnetic_order": "none"}, "notes_on_the_results": {"notes": ["Relaxing forms new Al–O bonds of 1.92 Å in place of severed ones.", "It moves Al atoms by up to 1.2 Å, so the values are of a face that has rearranged, and may no longer end as it was cut."]}, "run_times": {"this_property": ["The learned potential PET-OMat, first guess at the structure, which DFT may not use (64 atoms): 12 s on 4 vCPUs (AMD EPYC).", "The learned potential PET-OMat, screening and relaxations of candidate slabs, 10 runs: from 10 s (at most 128 atoms) to 12 min (at most 200 atoms, 4 faces) on 16 vCPUs (AMD EPYC), summing to 56 min.", "r²SCAN single point, 18 runs: from 27 s (192 atoms, 3 k-points, cell with vacuum) to 25 min (320 atoms, 30 k-points, cell with vacuum) on 16 vCPUs, summing to 1.7 h.", "r²SCAN single point, 4 runs (64 atoms): from 26 s (20 k-points) to 32 s (24 k-points) on 4 vCPUs (AMD EPYC), summing to 2.0 min.", "r²SCAN single point, 2 runs (320 atoms, 30 k-points, cell with vacuum): 19 to 20 min each on 32 vCPUs (AMD EPYC).", "r²SCAN relaxation in a fixed cell, 9 runs (cell with vacuum): from 68 s (192 atoms, 3 k-points, 7 steps) to 28 min (320 atoms, 14 k-points, 8 steps) on 16 vCPUs (AMD EPYC), summing to 60 min.", "r²SCAN single point with band energies, 2 runs (320 atoms, bands at 13 k-points, cell with vacuum): 7.3 min (4 k-points) and 11 min (30 k-points) on 16 vCPUs (AMD EPYC).", "r²SCAN single point with band energies (64 atoms, 16 k-points, bands at 1 k-point): 16 s on 4 vCPUs (AMD EPYC).", "r²SCAN single point with band energies (320 atoms, 30 k-points, bands at 12 k-points, cell with vacuum): 24 min on 32 vCPUs (AMD EPYC).", "HSE06 single point (64 atoms, 16 k-points): 20 s on 16 vCPUs (AMD EPYC).", "HSE06 single point, 2 runs (192 atoms, cell with vacuum): 2.0 h (3 k-points) and 2.8 h (4 k-points) on 32 vCPUs (Intel Xeon).", "Together these used 250 vCPU-hours.", "These runs were for 6 cuts of its faces together."]}}